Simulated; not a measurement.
{"formula": "K6ZnP5", "space_group": "Pmmn", "property": "relaxed structure and formation energy", "method": {"name": "r²SCAN+rVV10", "program": "dft"}, "notes": ["A learned potential took the relaxation's first steps, and DFT finished it. No distortion of lower symmetry was looked for, except any that an order of spins or orbitals brings, so the crystal may be unstable against one.", "The hull is built from a list of measured and predicted phases of these elements, in the same method. Most of those were relaxed by a learned potential and then loosely by DFT, which in a few left the potential's cell as it was.", "The states at the Fermi level are averaged over about 0.1 eV.", "A label such as K1 counts that element's sites, in the structure's order.", "The formation energy is relative to bcc K, hcp Zn and black P (measured enthalpies usually start from red P or else from white P, which lies higher).", "Our list of phases has no other structure of this formula, so none was compared."], "structure": {"origin_choice": 2, "cell": {"a": 5.123, "b": 13.154, "c": 10.235}, "sites": [["K", "2a", 0.25, 0.25, 0.1216], ["K", "2a", 0.25, 0.25, 0.764], ["K", "4e", 0.25, 0.1045, 0.4499], ["K", "4e", 0.25, 0.5236, 0.8303], ["Zn", "2b", 0.25, 0.75, 0.4426], ["P", "2b", 0.25, 0.75, 0.6642], ["P", "4e", 0.25, 0.6086, 0.2965], ["P", "4e", 0.25, 0.6646, 0.0971]], "relaxed_in": "r²SCAN+rVV10", "before_relaxation": {"source": "a guess, made by putting other elements into another crystal's structure, and relaxing or resizing it with learned potentials", "space_group": "Pmmn", "origin_choice": 2, "cell": {"a": 5.187, "b": 13.278, "c": 10.266}, "sites": [["K", "2a", 0.25, 0.25, 0.12], ["K", "2a", 0.25, 0.25, 0.7582], ["K", "4e", 0.25, 0.1051, 0.4486], ["K", "4e", 0.25, 0.523, 0.8292], ["Zn", "2b", 0.25, 0.75, 0.4466], ["P", "2b", 0.25, 0.75, 0.6664], ["P", "4e", 0.25, 0.6097, 0.3002], ["P", "4e", 0.25, 0.6661, 0.1013]]}}, "values": {"formation_energy_eV_per_atom": -0.548, "energy_above_hull_meV_per_atom": 7, "cohesive_energy_eV_per_atom": 2.63, "band_gap_eV": 0.0, "states_at_fermi_level_per_eV_per_atom": 0.13, "unenhanced_sommerfeld_coefficient_mJ_per_K2_per_mol_of_atoms": 0.31, "density_g_per_cm3": 2.19, "volume_Å3_per_atom": 28.74, "magnetic_order": "none", "dimensions_of_bonding": 3, "is_polar": false, "nearest_neighbours_Å": {"P–P": 2.17, "Zn–P": 2.27, "K–P": 3.14}, "neighbours": {"K1": "6 P (2 at 3.37 and 4 at 3.58 Å)", "K2": "8 P (4 at 3.14 and 4 at 3.23 Å)", "K3": "5 P (1 at 3.21, 2 at 3.40 and 2 at 3.65 Å) and 2 Zn at 3.38 Å", "K4": "6 P at 3.30 to 3.64 Å", "Zn": "3 P (1 at 2.27 and 2 at 2.39 Å) [ZnP₃ trigonal plane]", "P1": "1 Zn at 2.27 Å and 8 K (2 at 3.37, 4 at 3.40 and 2 at 3.43 Å)", "P2": "1 P at 2.17 Å, 1 Zn at 2.39 Å (P–P–Zn 109°) and 7 K at 3.21 to 3.65 Å", "P3": "2 P at 2.17 and 2.25 Å (110° apart) and 7 K at 3.14 to 3.64 Å"}, "shortest_distances_of_other_pairs_Å": {"K–Zn": 3.32, "K–K": 3.66}, "lowest_mixture_of_other_formulas": [{"formula": "K5P4", "space_group": "C2/m", "share_of_atoms": 0.75, "formation_energy_eV_per_atom": -0.547, "structure_is_by_analogy": true}, {"formula": "KZnP", "space_group": "P6_3/mmc", "share_of_atoms": 0.25, "formation_energy_eV_per_atom": -0.582, "structure_is_from": "the Materials Project"}], "energy_above_that_mixture_meV_per_atom": 7}, "notes_on_the_results": {"notes": ["The relaxed crystal is itself among the listed phases, one built by analogy with a form of K₆ZnBi₅.", "No lower state came from starting with parallel or opposed spins.", "Its Fermi level lies about 0.6 eV below a gap of about 0.5 eV, with 2 holes between them for every 24 atoms."], "on_the_method": {"known_error": "On compounds with a large volume per atom in our tests, it missed measured formation enthalpies by 0.06 eV per atom and volumes by 1.7% on average. Its competing phases and elements may have used any of our builds. Put on one zero, their energies agreed within 0.13 meV per atom in nine of ten, but about one magnetic run in fifty ended in another state."}}, "run_times": {"relaxation_and_ground_state": ["The learned potential PET-MAD, first guess at the structure, which DFT may not use (24 atoms): 18 s on 4 vCPUs (AMD EPYC).", "r²SCAN+rVV10 single point, 11 runs: from 6 s (24 atoms, 60 k-points, light settings) to 44 s (24 atoms, 60 k-points, spin-polarised, light settings) on 16 vCPUs, summing to 3.6 min.", "r²SCAN+rVV10 relaxation (24 atoms, 60 k-points, 6 steps): 20 s on 16 vCPUs (Intel Xeon).", "r²SCAN+rVV10 single point with band energies (24 atoms, 72 k-points, bands at 96 k-points): 18 s on 16 vCPUs (AMD EPYC).", "Together these used 69 vCPU-minutes."]}}